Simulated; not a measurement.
{"formula": "Sr2ScAg3Sn4", "space_group": "P-4m2", "property": "relaxed structure and formation energy", "method": {"name": "r²SCAN", "program": "dft", "known_error": "On alloys and other crystals with few anions or none in our tests, it missed measured formation enthalpies by 0.05 eV per atom and volumes by 1.5% on average. Its competing phases and elements may have used any of our builds. Put on one zero, their energies agreed within 0.13 meV per atom in nine of ten, but about one magnetic run in fifty ended in another state."}, "notes": ["A learned potential took the relaxation's first steps, and DFT finished it. No distortion of lower symmetry was looked for, except any that an order of spins or orbitals brings, so the crystal may be unstable against one.", "The values with spin–orbit coupling rest on a further run, with no atom moved. All the others leave it out.", "The hull is built from a list of measured and predicted phases of these elements, in the same method. Most of those were relaxed by a learned potential and then loosely by DFT, which in a few left the potential's cell as it was.", "In our tests the cohesive energies of 22 transition metals missed by 0.4 eV per atom on average, and a compound carries its elements' errors in proportion.", "The states at the Fermi level are averaged over about 0.1 eV.", "A label such as Ag1 counts that element's sites, in the structure's order.", "Our list of phases has no other structure of this formula, so none was compared.", "r²SCAN puts grey tin, the reference for Sn, about 0.1 eV per atom too far below white tin, the metal (against the real difference in Mehl et al., arXiv:2010.07168). So a metal's formation energy can be about 0.1 eV too high for each Sn atom, as our fit to measured intermetallics also finds, with a wide scatter. That changes its energy above the hull only where elemental Sn is a competing phase."], "structure": {"cell": {"a": 4.573, "c": 12.522}, "sites": [["Sr", "2g", 0, 0.5, 0.254], ["Sc", "1a", 0, 0, 0], ["Ag", "1b", 0.5, 0.5, 0], ["Ag", "2g", 0, 0.5, 0.6403], ["Sn", "1c", 0.5, 0.5, 0.5], ["Sn", "1d", 0, 0, 0.5], ["Sn", "2g", 0, 0.5, 0.8585]], "relaxed_in": "r²SCAN", "before_relaxation": {"source": "a calculated one from the Alexandria database", "space_group": "P-4m2", "cell": {"a": 4.575, "c": 12.713}, "sites": [["Sr", "2g", 0, 0.5, 0.2533], ["Sc", "1a", 0, 0, 0], ["Ag", "1b", 0.5, 0.5, 0], ["Ag", "2g", 0, 0.5, 0.6424], ["Sn", "1c", 0.5, 0.5, 0.5], ["Sn", "1d", 0, 0, 0.5], ["Sn", "2g", 0, 0.5, 0.8588]]}}, "values": {"formation_energy_eV_per_atom": -0.472, "energy_above_hull_meV_per_atom": 36, "cohesive_energy_eV_per_atom": 3.4, "band_gap_eV": 0.0, "states_at_fermi_level_per_eV_per_atom": 0.34, "unenhanced_sommerfeld_coefficient_mJ_per_K2_per_mol_of_atoms": 0.81, "density_g_per_cm3": 6.46, "volume_Å3_per_atom": 26.18, "magnetic_order": "none", "formation_energy_with_spin_orbit_eV_per_atom": -0.474, "band_gap_with_spin_orbit_eV": 0.0, "states_at_fermi_level_with_spin_orbit_per_eV_per_atom": 0.34, "dimensions_of_bonding": 3, "is_polar": false, "nearest_neighbours_Å": {"Ag–Sn": 2.73, "Sc–Sn": 2.89, "Sr–Ag": 3.49}, "neighbours": {"Sr": "6 Ag (4 at 3.49 and 2 at 3.92 Å), 8 Sn (4 at 3.53 and 4 at 3.84 Å) and 2 Sc at 3.92 Å", "Sc": "4 Sn at 2.89 Å, 4 Ag at 3.23 Å and 4 Sr at 3.92 Å", "Ag1": "4 Sn at 2.89 Å, 4 Sc at 3.23 Å and 4 Sr at 3.92 Å", "Ag2": "5 Sn (1 at 2.73 and 4 at 2.88 Å) and 4 Sr at 3.49 Å", "Sn1 and Sn2": "4 Ag at 2.88 Å, 4 Sn at 3.23 Å and 4 Sr at 3.84 Å [distorted cuboctahedron]", "Sn3": "3 Ag (1 at 2.73 and 2 at 2.89 Å), 2 Sc at 2.89 Å and 4 Sr at 3.53 Å"}, "lowest_mixture_of_other_formulas": [{"formula": "SrAgSn", "space_group": "Imm2", "share_of_atoms": 0.3, "formation_energy_eV_per_atom": -0.578, "structure_is_by_analogy": true}, {"formula": "ScAgSn", "space_group": "P6_3mc", "share_of_atoms": 0.3, "formation_energy_eV_per_atom": -0.499, "structure_is_by_analogy": true}, {"formula": "SrAg2Sn2", "space_group": "I4/mmm", "share_of_atoms": 0.25, "formation_energy_eV_per_atom": -0.381, "structure_is_from": "the Materials Project"}, {"formula": "SrSn2", "space_group": "P6_3mc", "share_of_atoms": 0.15, "formation_energy_eV_per_atom": -0.604, "structure_is_by_analogy": true}], "energy_above_that_mixture_meV_per_atom": 36}, "notes_on_the_results": {"notes": ["The formation energy is relative to fcc Sr (ferromagnetic in r²SCAN, unlike the real metal; the moments lower that metal by about 8 meV per Sr atom), hcp Sc (ferromagnetic in r²SCAN, unlike the real metal; the moments lower that metal by about 40 meV per Sc atom), fcc Ag and grey Sn.", "The ScAgSn in the mixture lies 9 meV per atom below a measured form, which is in space group Ima2 (COD 4307155).", "No lower state came from starting with parallel spins."]}, "run_times": {"relaxation_and_ground_state": ["The learned potential PET-MAD, first guess at the structure, which DFT may not use (10 atoms): 11 s on 4 vCPUs (AMD EPYC).", "r²SCAN single point, 5 runs (10 atoms): from 14 s (128 k-points, light settings) to 33 s (128 k-points, spin-polarised, light settings) on 4 vCPUs, summing to 1.9 min.", "r²SCAN relaxation (10 atoms, 128 k-points, 4 steps): 27 s on 4 vCPUs (AMD EPYC).", "r²SCAN single point with band energies (10 atoms, 196 k-points, bands at 101 k-points): 16 s on 16 vCPUs (AMD EPYC).", "r²SCAN single point with density of states (10 atoms, 147 k-points, 1,176-point k-mesh for the density of states): 14 s on 16 vCPUs (AMD EPYC).", "r²SCAN+SOC single point with density of states (10 atoms, 147 k-points, 1,176-point k-mesh for the density of states): 58 s on 16 vCPUs (AMD EPYC).", "Together these used 34 vCPU-minutes."]}}